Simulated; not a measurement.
{"material": "amorphous Si₆₈Y₂₀B₁₂ oxynitride with 60% N", "nominal_atomic_percent": {"B": 4.97, "N": 35.16, "O": 23.44, "Si": 28.15, "Y": 8.28}, "how_its_cells_were_made": "The learned potential PET-MAD-S 1.6 cooled 6 melts of about 100 atoms (starting temperature 4200 to 4400 K) at 110 to 120 K/ps, with its pressure corrected to DFT's, to 45% of their starting temperature, and then to 300 K in a few ps. VASP, in r²SCAN+rVV10 without spin, then relaxed each glass's atoms and volume at 0 K. Springs kept the hot anions from pairing. So fast a quench leaves more disorder than a real glass has, and the composition may really crystallise or unmix.", "caution": "Some of these results are doubtful; see the notes after them.", "cell": "Number 6 of 6. One cell's values scatter about the glass's.", "atoms_in_the_cell": {"B": 5, "N": 35, "O": 23, "Si": 28, "Y": 8}, "structure": {"method": "A learned potential's quench, last relaxed in r²SCAN+rVV10 by our DFT code.", "cubic_cell_side_angstrom": 10.571, "positions_angstrom": {"B": [[6.27, 3.1, 7.67], [7.75, 2.08, 9.39], [8.16, 6.47, 8.93], [1.46, 6.11, 0.65], [5.94, 8.56, 4.2]], "N": [[7.02, 7.68, 4.07], [2.53, 5.52, 10.51], [8.71, 2.2, 5.16], [7.63, 8.31, 1.53], [9.29, 6.42, 4.81], [0.63, 1.37, 3.87], [8.26, 1.26, 2.65], [1.15, 5.52, 6.06], [5.88, 5.97, 2.19], [2.53, 9.67, 4.97], [10.2, 4.01, 3.55], [8.83, 10.17, 4.96], [2.99, 7.61, 6.77], [6.26, 0.96, 4.68], [7.23, 9.32, 9.49], [7.43, 6.17, 10.02], [3.43, 3.07, 9.41], [8.74, 6.92, 7.83], [6.3, 3.87, 6.35], [1.25, 7.6, 0.91], [4.88, 3.61, 3.53], [7.11, 3.34, 9.02], [5.5, 1.97, 7.72], [6.79, 3.63, 1.29], [5.0, 8.49, 5.31], [0.3, 8.09, 6.23], [4.92, 0.52, 9.94], [2.03, 9.92, 10.03], [3.16, 7.67, 2.95], [5.17, 8.32, 10.47], [5.12, 9.43, 3.19], [3.56, 1.08, 3.56], [1.38, 9.86, 2.46], [0.45, 2.79, 6.21], [7.46, 4.5, 4.07]], "O": [[8.6, 6.09, 2.34], [0.68, 7.46, 3.71], [8.39, 1.1, 8.57], [0.64, 5.31, 1.43], [2.24, 3.77, 3.02], [0.44, 7.84, 9.0], [1.37, 10.05, 7.29], [7.92, 1.58, 0.11], [0.41, 2.78, 1.21], [9.4, 9.52, 7.94], [3.27, 2.17, 1.33], [0.1, 4.46, 8.41], [3.98, 5.36, 5.52], [5.74, 1.16, 1.92], [3.18, 0.92, 8.04], [3.7, 2.74, 5.77], [0.64, 1.37, 8.85], [5.71, 6.88, 7.41], [4.92, 9.39, 7.8], [3.25, 5.26, 7.98], [8.9, 4.46, 6.41], [9.87, 9.78, 10.46], [5.12, 5.08, 10.07]], "Si": [[1.62, 8.15, 2.52], [2.79, 5.86, 6.57], [1.82, 0.29, 8.66], [4.68, 3.87, 5.31], [3.62, 4.71, 9.46], [5.3, 0.55, 3.39], [5.49, 9.62, 9.37], [0.29, 6.72, 5.19], [1.85, 8.82, 6.32], [6.21, 4.42, 2.76], [0.79, 3.94, 2.3], [7.79, 3.57, 5.51], [7.17, 1.93, 1.55], [4.71, 8.0, 6.92], [6.67, 4.53, 10.3], [3.78, 8.71, 4.1], [10.02, 8.0, 7.72], [3.5, 2.72, 2.82], [1.93, 0.3, 3.78], [7.17, 7.0, 2.46], [8.68, 10.13, 9.28], [10.43, 2.66, 4.64], [8.98, 5.22, 3.65], [0.03, 4.28, 6.83], [0.81, 8.78, 10.28], [4.35, 1.76, 8.94], [6.89, 8.07, 0.08], [7.94, 0.88, 4.32]], "Y": [[10.24, 0.82, 1.73], [1.2, 3.29, 9.76], [9.91, 0.77, 6.64], [4.45, 0.78, 6.14], [7.28, 6.32, 6.03], [4.15, 6.77, 1.1], [3.65, 0.02, 1.07], [9.11, 8.54, 3.65]]}}, "density": {"method": "The volume that VASP's r²SCAN+rVV10 gave after the learned potential's quench.", "known_error": "It was 4% from the measured density (root mean square) in 45 oxide glasses and dense films.", "g_per_cm3": 3.39}, "thermal_conductivity": {"method": "Calculated by the harmonic theory of Allen and Feldman, in r²SCAN+rVV10 without spin, by our plane-wave PAW DFT code. That relaxed the cell's atoms again at its volume, to 0.003 eV/Å, and found its force constants by perturbation theory, at 500 eV and Γ. They were interpolated to 4×4×4 wavevectors, with the long-ranged forces of the Born charges. A mode's diffusivity sums its couplings to the others by the heat flux, and we gave that sum's delta function a Gaussian's standard deviation of 1.7 meV, which is four spacings of the lower half of the modes. The modes have Bose–Einstein statistics, and the structure is frozen at every temperature. Anharmonicity, the long free paths of sound waves, any electrons' heat and a film's interfaces are left out.", "known_error": "It usually reads low, and it failed its check on films. For about 55 bulk oxide glasses at room temperature, it gave a median 0.8 of the measured value, and 0.65 to 1.1 for eight in ten. About a quarter of those were measured as diffusivities, which we multiplied by our own heat capacities. For 19 oxide and nitride films the median was 0.8 too, but that range was 0.5 to 1.6, and it predicted the changes between one laboratory's films no better than assuming none. In–Zn and In–Ga–Zn oxides read 0.45 to 0.75, and no oxide of Hf or Zr could be checked. Other temperatures are nearly unchecked, and the cold values can be much lower still, as Si₃N₄'s was at 100 K.", "at_300_k_w_per_m_k": 0.928, "along_x_y_and_z_at_300_k_w_per_m_k": [0.888, 0.965, 0.932], "by_temperature_w_per_m_k": {"100 K": 0.386, "150 K": 0.582, "200 K": 0.732, "250 K": 0.844, "300 K": 0.928, "400 K": 1.04, "500 K": 1.11, "600 K": 1.16}}, "dielectric_response": {"method": "Perturbation theory in r²SCAN+rVV10 by our DFT code, on a shifted 2×2×2 mesh, with the ions' part from the harmonic modes at Γ. One soft mode can dominate that part in a cell.", "known_error": "These weren't themselves checked against measurements. In 356 oxide cells both constants were a median 2% above those of a method in VASP, whose static constant erred by about 25% against measured oxides. That one was 1.6 to 1.8 times too high for five of nine films with much La or Zr, and only 0.4 to 0.6 of the four highest measured constants, those of Nb₂O₅, SrTa₂O₆, LaLuO₃ and a bismuth borate.", "electronic_dielectric_constant": 3.77, "static_dielectric_constant": 9.05, "mean_born_charges_e": {"B": 2.08, "N": -2.39, "O": -2.04, "Si": 3.26, "Y": 3.62}}, "notes_on_the_results": {"caution": ["In this cell, as last relaxed in r²SCAN+rVV10 by our DFT code, boron has only two neighbours within 2 Å at 1 of 5 sites. The learned potential's fast quench often leaves such atoms, which a real glass needn't have. In r²SCAN+rVV10, cells with them typically have a harmonic mode at 1,800 to 2,100 cm⁻¹, which cells without them lack."]}, "run_times": ["r²SCAN+rVV10 relaxation, perturbation theory with a field and Allen–Feldman sums in our DFT code (99 atoms): 396 s on 16 vCPUs (AMD EPYC)."]}